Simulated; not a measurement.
{"formula": "PtAu3Sn6", "space_group": "P2_1/c", "property": "orbital make-up of the electronic states", "method": {"name": "r²SCAN, with Löwdin's projections of the states", "program": "our DFT code", "known_error": "In our tests on 61 crystals, our DFT code and VASP agreed within 0.05 eV on a centre and 1 point on a share nine times in ten, but another choice of orbitals often changes a share by 10 to 60% of itself, and typically moves a centre by 0.1 eV, or by 0.3 for an early metal's d and 0.7 for a metal's p."}, "notes": ["Our DFT code projects the states on free atoms' orbitals, made orthogonal by Löwdin's method, and our own script averages over energy, so counts and shares are approximate.", "A shell's centre is the mean energy of the middle 80% of its filled states, over all its element's atoms, and its marks are the means around their 10% and 90% points. Its count includes its share of the bonds, so a formally empty shell has one too.", "Energies are from the Fermi level, and states are counted down to −12 eV, or −17 for Sn 5s and Sn 5p. A shell may have gaps between its marks, so its centre is a mean and needn't be a level. Weight in a distant band can pull a mark far out, and the centre too.", "Densities of states are of both spins, and are converged to about 5%, except beside narrow peaks and in dips. Those at the Fermi level are averaged over about 0.1 eV, so beside a steep edge they take in its tail.", "The rest of the states lies in shells that aren't named, such as most elements' outer s, or in no orbital, as between the atoms. Most metals' empty p shells aren't projected on, so their neighbours' counts and shares take in part of that weight.", "These states are calculated without spin–orbit coupling, which would split Au 5d, Pt 5d and Sn 5p."], "values": {"filled_shells": {"Pt 5d": {"electrons_per_atom": 9.0, "centre_eV": -3.89, "lower_mark_eV": -5.7, "upper_mark_eV": -2.3}, "Au 5d": {"electrons_per_atom": 9.6, "centre_eV": -5.17, "lower_mark_eV": -6.4, "upper_mark_eV": -3.8}, "Sn 5s": {"electrons_per_atom": 1.6, "centre_eV": -7.13, "lower_mark_eV": -9.9, "upper_mark_eV": -2.0}, "Sn 5p": {"electrons_per_atom": 2.5, "centre_eV": -3.35, "lower_mark_eV": -7.4, "upper_mark_eV": -0.6}}, "states_at_the_fermi_level_per_eV_per_atom": 0.34, "mean_states_per_eV_per_atom_in_ranges_from_the_fermi_level": {"−1.5 to 0 eV": 0.43, "−0.3 to 0 eV": 0.35, "0 to 0.3 eV": 0.35, "0 to 1.5 eV": 0.39}, "shares_at_the_fermi_level_percent": {"Sn 5p": 67, "Sn 5s": 12, "Au 5d": 7, "Pt 5d": 5, "the rest": 9}, "states_at_the_fermi_level_per_eV_per_atom_of_its_element": {"Pt 5d": 0.17, "Au 5d": 0.079, "Sn 5s": 0.065, "Sn 5p": 0.38}}, "structure": {"cell": {"a": 7.196, "b": 6.65, "c": 12.148, "beta": 125.1}, "sites": [["Pt", "2a", 0, 0, 0], ["Au", "2d", 0.5, 0, 0.5], ["Au", "4e", 0.2301, 0.1453, 0.752], ["Sn", "4e", 0.0819, 0.1683, 0.411], ["Sn", "4e", 0.2144, 0.6708, 0.4012], ["Sn", "4e", 0.4054, 0.5152, 0.7411]], "relaxed_in": "r²SCAN", "starting_structure": "a calculated one from the Alexandria database"}, "ground_state": {"method": "r²SCAN", "program": "our DFT code", "energy_above_hull_meV_per_atom": 54, "magnetic_order": "none"}, "notes_on_the_results": {"notes": ["Within 1.5 eV of the Fermi level the density of states, per eV and atom and averaged over about 0.1 eV, is highest (0.52) at −0.80 eV. Within 1.5 eV of the Fermi level it is lowest (0.33) at +0.05 eV."]}, "run_times": {"this_property": ["Our DFT code, r²SCAN single point with density of states (20 atoms, 120 k-points, 630-point k-mesh for the density of states): 2.7 min on 16 vCPUs (Intel Xeon)."]}}